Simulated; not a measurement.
{"formula": "Sr2InNbO6", "space_group": "P2_1/c", "property": "Raman spectrum", "method": {"name": "harmonic modes at Γ, from force constants, Born charges and Raman tensors by perturbation theory in r²SCAN, with Placzek's formula for a powder's areas at 532 nm and 300 K, off resonance", "program": "The DFT code, with our own scripts for the modes, their symmetries and their areas", "known_error": "In our tests on 40 insulators, half of 110 measured Raman lines were met within 1.4%, and nine in ten within 7%; the line of largest area was the one that is measured strongest in 8 of 10 crystals (whose spectra we took from memory), and no efficiency was set against a measured one."}, "notes": ["Strongest means of largest area. Widths aren't calculated, and a narrow line may stand taller.", "Only a few kinds of bond are examined in naming a mode's motion, so it may also stretch others.", "The remaining notes are on the crystal's structure and ground state.", "In a wide-gap oxide of Ti, V, Nb, Ta, Mo or W, the gap in r²SCAN is typically 0 to 15% below the measured edge of absorption, by our tests."], "caution": "Some of these results are doubtful; see the notes after them.", "structure": {"cell": {"a": 5.734, "b": 5.769, "c": 9.947, "beta": 125.29}, "sites": [["Sr", "4e", 0.2435, 0.0303, 0.7496], ["In", "2a", 0, 0, 0], ["Nb", "2d", 0.5, 0, 0.5], ["O", "4e", 0.1909, 0.206, 0.4646], ["O", "4e", 0.2579, 0.7257, 0.4623], ["O", "4e", 0.33, 0.0162, 0.2605]], "relaxed_in": "r²SCAN", "starting_structure": "a measured one from the Crystallography Open Database"}, "values": {"lines_allowed_by_symmetry": 24, "strongest_line_cm-1": 253, "strongest_line_percent_of_area": 16, "strongest_line_efficiency_1e-9_per_cm_per_sr": 45, "total_efficiency_1e-9_per_cm_per_sr": 270, "lines": [{"frequency_cm-1": 97, "symmetry": "Ag", "area_percent_of_strongest": 15, "kinetic_energy_and_motion": "Sr 73%, O 27%"}, {"frequency_cm-1": 110, "symmetry": "Ag", "area_percent_of_strongest": 17, "kinetic_energy_and_motion": "Sr 57%, O 43%"}, {"frequency_cm-1": 114, "symmetry": "Bg", "area_percent_of_strongest": 12, "kinetic_energy_and_motion": "Sr 92%"}, {"frequency_cm-1": 132, "symmetry": "Bg", "area_percent_of_strongest": 5, "kinetic_energy_and_motion": "O 61%, Sr 39%"}, {"frequency_cm-1": 133, "symmetry": "Ag", "area_percent_of_strongest": 30, "kinetic_energy_and_motion": "Sr 96%"}, {"frequency_cm-1": 140, "symmetry": "Bg", "area_percent_of_strongest": 20, "kinetic_energy_and_motion": "O 83%, Sr 17%"}, {"frequency_cm-1": 146, "symmetry": "Bg", "area_percent_of_strongest": 43, "kinetic_energy_and_motion": "Sr 61%, O 39%"}, {"frequency_cm-1": 162, "symmetry": "Bg", "area_percent_of_strongest": "<1", "kinetic_energy_and_motion": "Sr 80%, O 20%"}, {"frequency_cm-1": 171, "symmetry": "Ag", "area_percent_of_strongest": 43, "kinetic_energy_and_motion": "Sr 65%, O 35%"}, {"frequency_cm-1": 229, "symmetry": "Ag", "area_percent_of_strongest": 41, "kinetic_energy_and_motion": "O 96%"}, {"frequency_cm-1": 253, "symmetry": "Ag", "area_percent_of_strongest": 100, "kinetic_energy_and_motion": "O 96%"}, {"frequency_cm-1": 276, "symmetry": "Bg", "area_percent_of_strongest": 3, "kinetic_energy_and_motion": "O 93%"}, {"frequency_cm-1": 335, "symmetry": "Ag", "area_percent_of_strongest": 14, "kinetic_energy_and_motion": "O 99%"}, {"frequency_cm-1": 361, "symmetry": "Bg", "area_percent_of_strongest": 6, "kinetic_energy_and_motion": "O 99%"}, {"frequency_cm-1": 400, "symmetry": "Bg", "area_percent_of_strongest": 32, "kinetic_energy_and_motion": "O 99%"}, {"frequency_cm-1": 411, "symmetry": "Ag", "area_percent_of_strongest": 37, "kinetic_energy_and_motion": "O 100%"}, {"frequency_cm-1": 417, "symmetry": "Ag", "area_percent_of_strongest": 70, "kinetic_energy_and_motion": "O 100%"}, {"frequency_cm-1": 444, "symmetry": "Bg", "area_percent_of_strongest": 10, "kinetic_energy_and_motion": "O 100%"}, {"frequency_cm-1": 524, "symmetry": "Ag", "area_percent_of_strongest": 15, "kinetic_energy_and_motion": "O 100%; stretches Nb–O"}, {"frequency_cm-1": 525, "symmetry": "Bg", "area_percent_of_strongest": 13, "kinetic_energy_and_motion": "O 100%; stretches Nb–O"}, {"frequency_cm-1": 531, "symmetry": "Ag", "area_percent_of_strongest": 14, "kinetic_energy_and_motion": "O 100%; stretches Nb–O"}, {"frequency_cm-1": 707, "symmetry": "Bg", "area_percent_of_strongest": "<1", "kinetic_energy_and_motion": "O 99%; stretches Nb–O"}, {"frequency_cm-1": 773, "symmetry": "Bg", "area_percent_of_strongest": "<1", "kinetic_energy_and_motion": "O 100%; stretches Nb–O"}, {"frequency_cm-1": 792, "symmetry": "Ag", "area_percent_of_strongest": 69, "kinetic_energy_and_motion": "O 100%; stretches Nb–O"}], "optical_modes_by_where_symmetry_allows_them": {"Raman": "12Ag + 12Bg", "infrared": "17Au + 16Bu"}, "mean_electronic_permittivity": 4.33}, "ground_state": {"method": "r²SCAN", "program": "dft", "energy_above_hull_meV_per_atom": 0, "magnetic_order": "none"}, "notes_on_the_results": {"notes": ["The line at 417 cm⁻¹ is 70% as strong as the strongest, so the calculation's error could make them change places.", "In the vibration at 253 cm⁻¹, with the largest move of an atom taken as 0.1 Å, the first-order changes of length include +0.01 to +0.03 Å for In–O (2.15 to 2.16 Å long) and −0.10 to +0.06 Å for Sr–O (2.52 to 2.86 Å long, and changing most at 2.54).", "For the three strongest lines, the sites with at least 15% of the kinetic energy are: O1 (48%), O3 (31%) and O2 (18%) in the Ag line at 253 cm⁻¹; O3 (55%), O1 (23%) and O2 (22%) in the Ag line at 417 cm⁻¹; O3 (34%), O1 (34%) and O2 (32%) in the Ag line at 792 cm⁻¹. An element's sites are numbered in the structure's order.", "A separate calculation of its harmonic spectrum, by frozen waves, found no imaginary mode at its own wavevectors.", "The remaining notes are on the crystal's structure and ground state.", "Learned potentials relaxed some other structures of this formula and put them higher, and DFT didn't calculate them, so one may still be lower."]}, "run_times": {"this_property": ["r²SCAN DFPT Γ-point phonons, permittivity and Born charges with their ground state (20 atoms, 36 k-points, further k-points of its own for the field's response): 1.8 min on 16 vCPUs (Intel Xeon).", "r²SCAN DFPT Raman tensors and χ⁽²⁾ with their ground state (20 atoms, 18 k-points, 75-point k-mesh for the density and further k-points of its own for the field's response): 1.9 min on 16 vCPUs (AMD EPYC).", "Together these used 59 vCPU-minutes."]}}